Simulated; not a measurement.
{"material": "Sc₂Pt on O-terminated diamond(001)", "family": "contacts to diamond", "design": {"semiconductor": "diamond", "face": "(001)", "contact": "Sc2Pt", "termination": "O"}, "name": "Sc₂Pt on O-terminated diamond(001)", "semiconductor": "diamond", "semiconductor_face": "(001)", "contact": "Sc2Pt", "contact_structure": "relaxed from COD 2106085", "contact_space_group": "Pnma", "spin": "none, so any magnetic order is left out", "terminating_element": "O", "segregated_element": null, "method": "Periodic cells of alternating semiconductor and contact, each with two interfaces and its own orientation of the contact, which takes the strain. The learned potential PET-MAD chose each cell's endings and arrangement. Our DFT code then relaxed all but the semiconductor's middle in r²SCAN (PAW, 480 eV). A barrier joins r²SCAN's Fermi level to the bulk's HSE06 band edges through the electrostatic potential in that middle, with spin–orbit coupling in the valence edge. It and the interface energy are means of the cell's two interfaces. The interface energy is against the bulk semiconductor and the strained contact, whose strain energy is the learned potential's, at the chemical potentials given, which are in the middle of any range that is left free, and against the pure element for any added atoms. That with no reservoir has each cell at the potentials that favour it least, of those that the two crystals allow. A relaxation has settled once its forces are under 0.12 eV/Å and the next step promises under 0.03 eV, or once they are under 0.35 eV/Å and two steps have gained under 0.03 eV.", "check_against_measurements": {"summary": "This method failed its comparison with measurements on such contacts. Against published hole barriers of 38 contacts on bare or terminated diamond, it was 0.62 eV off (root mean square), and 0.31 eV too high on average. The difference between two contacts or terminations was 0.66 eV off, which ties with the 0.67 eV of predicting none. Compounds and interface energies are unchecked. That comparison came before terminated faces were made to keep their order, and a rerun of most of those cases was no better. The calculated gap is 5.30 eV, against a measured 5.47 (as quoted by Baumann and Nemanich, Journal of Applied Physics 83, 2072, 1998). So these values are this method's, and aren't known to be a real contact's.", "properties": {}}, "notes": ["with one cell, the barrier is that of the arrangement found, and another search could give a different one", "the interface energy includes the added atoms' binding, against their own gas or crystal, so it can be negative", "every interface is clean and at 0 K; the search lets the outer 3 to 4 Å of each crystal mix, which for a reactive metal can take up most or all of the contact, as that may be only 11 Å thick", "the search is short and can miss the lowest arrangement, and the barriers have no image lowering or band bending", "the k-mesh is shifted to leave out the zone's centre, so states at a band's very edge aren't sampled; a negative barrier means that the Fermi level lies in the band, and its size is rough", "VASP supplied the band edges' small steps from the k-mesh to the true extrema, and the spin–orbit shift", "each face has one terminating atom for each of its outer atoms, and the search favoured arrangements that keep that layer on it under the contact"], "electron_barrier_eV": 3.15, "hole_barrier_eV": 2.14, "hse06_band_gap_eV": 5.3, "interface_energy_J_per_m2": -5.5, "interface_energy_with_no_reservoir_J_per_m2": -5.39, "values_are": "means over the cells", "cells_without_a_result": 0, "barrier_standard_error_eV": 0.52, "barrier_standard_error_is": "from the 0.52 eV by which such a contact's cells usually scatter", "chemical_potentials_against_the_elements_eV": {"C": 0.0, "Sc": -0.81, "Pt": -1.61}, "cells": [{"contact_face": "(001)", "contact_strains_percent": [2.0, -5.9], "area_angstrom2": 57.1, "formula": "C189O18Pt16Sc33", "electron_barrier_eV": 3.15, "hole_barrier_eV": 2.14, "interface_energy_J_per_m2": -5.5, "rough_electron_barriers_at_the_semiconductors_upper_and_lower_faces_from_the_field_in_its_middle_eV": [3.06, 3.25], "k_mesh": [4, 4, 1], "largest_force_eV_per_angstrom": 0.186, "relaxation_settled": true, "thickest_mixed_layer_angstrom": 0.0, "contact_atoms": 49, "contact_atoms_over_3.6_angstrom_from_the_semiconductors": 39, "structure_from_the_learned_potential": {"lattice_angstrom": [[-7.553, 0.0, 0.0], [-2.518, -7.553, 0.0], [2.596, -0.227, 38.42]], "species": ["Sc", "Sc", "Pt", "Sc", "Pt", "Pt", "Pt", "Sc", "Sc", "Sc", "Sc", "Sc", "O", "O", "O", "O", "O", "O", "O", "O", "O", "C", "C", "C", "C", "C", "C", "C", "C", "C", "C", "C", "C", "C", "C", "C", "C", "C", "C", "C", "C", "C", "C", "C", "C", "C", "C", "C", "C", "C", "C", "C", "C", "C", "C", "C", "C", "C", "C", "C", "C", "C", "C", "C", "C", "C", "C", "C", "C", "C", "C", "C", "C", "C", "C", "C", "C", "C", "C", "C", "C", "C", "C", "C", "C", "C", "C", "C", "C", "C", "C", "C", "C", "C", "C", "C", "C", "C", "C", "C", "C", "C", "C", "C", "C", "C", "C", "C", "C", "C", "C", "C", "C", "C", "C", "C", "C", "C", "C", "C", "C", "C", "C", "C", "C", "C", "C", "C", "C", "C", "C", "C", "C", "C", "C", "C", "C", "C", "C", "C", "C", "C", "C", "C", "C", "C", "C", "C", "C", "C", "C", "C", "C", "C", "C", "C", "C", "C", "C", "C", "C", "C", "C", "C", "C", "C", "C", "C", "C", "C", "C", "C", "C", "C", "C", "C", "C", "C", "C", "C", "C", "C", "C", "C", "C", "C", "C", "C", "C", "C", "C", "C", "C", "C", "C", "C", "C", "C", "C", "C", "C", "C", "C", "C", "C", "C", "C", "C", "C", "C", "O", "O", "O", "O", "O", "O", "O", "O", "O", "Sc", "Sc", "Sc", "Sc", "Sc", "Pt", "Pt", "Sc", "Sc", "Pt", "Pt", "Sc", "Sc", "Sc", "Sc", "Pt", "Pt", "Sc", "Sc", "Sc", "Sc", "Pt", "Pt", "Sc", "Sc", "Sc", "Sc", "Pt", "Pt", "Sc", "Sc", "Sc", "Sc", "Pt", "Pt", "Sc", "Sc"], "cartesian_positions_angstrom": [[-5.457, -3.079, -13.441], [-3.387, -5.954, -13.087], [-2.84, -3.256, -12.935], [-0.706, -1.587, -13.081], [-8.524, -7.559, -12.862], [-5.921, -6.092, -12.516], [-7.545, -3.858, -12.012], [-2.829, -0.667, -10.755], [-5.192, -3.897, -10.371], [-2.295, -3.782, -10.308], [-7.552, -6.186, -10.313], [-7.431, -1.29, -10.208], [-3.701, -2.405, -9.44], [-1.3, -0.024, -9.377], [-3.763, -4.919, -9.313], [-6.23, -2.55, -9.241], [-1.176, -2.527, -9.238], [-6.372, -7.49, -9.259], [-6.3, -5.028, -9.208], [-8.792, -5.056, -9.209], [-8.826, -7.479, -9.19], [-3.805, -7.123, -8.059], [-3.778, -5.411, -8.022], [-3.752, -2.099, -8.043], [-3.795, -0.414, -7.98], [-1.238, -2.929, -7.92], [-6.268, -2.954, -7.922], [-6.28, -4.617, -7.909], [-8.809, -4.607, -7.909], [-8.821, -7.55, -7.924], [-2.541, -7.506, -7.178], [-2.512, -2.514, -7.153], [-5.04, -7.544, -7.17], [-5.005, -2.536, -7.148], [-5.024, -5.033, -7.124], [-2.532, -5.017, -7.131], [-5.039, -0.056, -7.142], [-7.537, -2.598, -7.106], [-7.542, -4.95, -7.095], [-7.562, -1.274, -6.278], [-2.462, -1.255, -6.252], [-7.544, -6.28, -6.264], [-5.089, -6.296, -6.246], [-2.584, -3.765, -6.223], [-4.963, -3.78, -6.219], [-2.487, -6.271, -6.226], [-5.064, -1.287, -6.214], [-7.542, -3.773, -6.139], [-1.246, -1.259, -5.351], [-6.304, -6.294, -5.348], [-6.303, -1.264, -5.344], [-3.765, -1.263, -5.348], [-3.785, -6.295, -5.355], [-8.804, -6.295, -5.347], [-6.269, -3.773, -5.311], [-1.273, -3.776, -5.322], [-3.777, -3.775, -5.311], [-6.294, -0.002, -4.461], [-1.252, 0.003, -4.46], [-3.782, -0.002, -4.463], [-1.259, -2.521, -4.449], [-6.294, -2.514, -4.444], [-6.291, -5.036, -4.445], [-3.777, -2.514, -4.446], [-8.814, -5.036, -4.447], [-3.78, -5.037, -4.446], [-2.518, -5.036, -3.561], [-2.518, -2.518, -3.561], [-7.553, -5.036, -3.561], [-7.553, -2.518, -3.561], [-7.553, 0.0, -3.561], [-5.036, -5.036, -3.561], [-5.036, -2.518, -3.561], [-5.036, 0.0, -3.561], [-2.518, 0.0, -3.561], [-2.518, -3.777, -2.67], [-2.518, -1.259, -2.67], [-7.553, -3.777, -2.67], [-7.553, -1.259, -2.67], [-2.518, -6.294, -2.67], [-5.036, -3.777, -2.67], [-5.036, -1.259, -2.67], [-7.553, -6.294, -2.67], [-5.036, -6.294, -2.67], [-8.812, -6.294, -1.78], [-1.259, -3.777, -1.78], [-6.294, -6.294, -1.78], [-6.294, -3.777, -1.78], [-6.294, -1.259, -1.78], [-3.777, -6.294, -1.78], [-3.777, -3.777, -1.78], [-3.777, -1.259, -1.78], [-1.259, -1.259, -1.78], [-8.812, -5.036, -0.89], [-1.259, -2.518, -0.89], [-6.294, -5.036, -0.89], [-6.294, -2.518, -0.89], [-6.294, 0.0, -0.89], [-3.777, -5.036, -0.89], [-3.777, -2.518, -0.89], [-3.777, 0.0, -0.89], [-1.259, 0.0, -0.89], [-7.553, -7.553, 0.0], [-7.553, -5.036, 0.0], [-5.036, -7.553, 0.0], [-5.036, -5.036, 0.0], [-5.036, -2.518, 0.0], [-2.518, -7.553, 0.0], [-2.518, -5.036, 0.0], [-2.518, -2.518, 0.0], [-7.553, -2.518, 0.0], [-7.553, -6.294, 0.89], [-7.553, -3.777, 0.89], [-5.036, -6.294, 0.89], [-5.036, -3.777, 0.89], [-5.036, -1.259, 0.89], [-2.518, -6.294, 0.89], [-2.518, -3.777, 0.89], [-2.518, -1.259, 0.89], [-7.553, -1.259, 0.89], [-3.777, -1.259, 1.78], [-6.294, -6.294, 1.78], [-1.259, -1.259, 1.78], [-3.777, -6.294, 1.78], [-3.777, -3.777, 1.78], [-6.294, -1.259, 1.78], [-8.812, -6.294, 1.78], [-8.812, -3.777, 1.78], [-6.294, -3.777, 1.78], [-6.294, -7.553, 2.67], [-6.294, -5.036, 2.67], [-3.777, -7.553, 2.67], [-3.777, -5.036, 2.67], [-3.777, -2.518, 2.67], [-8.812, -7.553, 2.67], [-8.812, -5.036, 2.67], [-1.259, -2.518, 2.67], [-6.294, -2.518, 2.67], [-2.518, -2.518, 3.561], [-2.518, 0.0, 3.561], [-7.553, -2.518, 3.561], [-2.518, -7.553, 3.561], [-2.518, -5.036, 3.561], [-5.036, -2.518, 3.561], [-7.553, -7.553, 3.561], [-7.553, -5.036, 3.561], [-5.036, -5.036, 3.561], [-5.037, -3.776, 4.442], [-5.037, -6.294, 4.444], [-2.516, -1.259, 4.446], [-2.52, -3.777, 4.448], [-5.034, -1.258, 4.446], [-7.554, -1.261, 4.451], [-7.554, -3.776, 4.45], [-7.551, -6.295, 4.448], [-2.516, -6.293, 4.448], [-3.776, -3.779, 5.328], [-3.774, -1.258, 5.328], [-6.295, -6.292, 5.331], [-6.299, -3.77, 5.335], [-6.298, -1.251, 5.341], [-3.771, -6.292, 5.329], [-8.814, -6.29, 5.345], [-1.256, -1.271, 5.343], [-8.812, -3.786, 5.346], [-3.773, 0.003, 6.211], [-6.301, -5.032, 6.215], [-3.771, -5.037, 6.217], [-3.771, -2.521, 6.212], [-6.3, -2.504, 6.23], [-1.252, -0.008, 6.219], [-1.256, -2.538, 6.24], [-8.822, -7.54, 6.239], [-8.811, -5.037, 6.255], [-5.032, -5.036, 7.064], [-2.512, -0.018, 7.083], [-5.026, -2.506, 7.081], [-2.522, -2.543, 7.115], [-7.548, -7.531, 7.099], [-7.542, -5.028, 7.147], [-2.533, -5.039, 7.148], [-7.553, -2.509, 7.149], [-0.014, 0.002, 7.151], [-5.036, -6.298, 7.926], [-5.018, -3.776, 7.929], [-2.545, -1.309, 7.973], [-5.011, -1.213, 7.955], [-7.522, -6.284, 8.032], [-7.515, -3.766, 8.047], [-2.554, -3.793, 8.05], [-2.569, -6.293, 8.052], [-7.56, -1.251, 8.056], [-6.213, -6.286, 8.874], [-3.784, -1.265, 8.877], [-6.192, -3.771, 8.892], [-6.213, -1.26, 8.902], [-1.345, -1.256, 8.934], [-3.856, -3.784, 8.93], [-3.882, -6.301, 8.931], [-8.812, -3.783, 8.948], [-8.819, -6.29, 8.951], [-3.402, -0.014, 9.688], [-6.296, -0.014, 9.68], [-5.866, -5.029, 9.722], [-1.251, -2.507, 9.73], [-5.836, -2.515, 9.723], [-4.178, -2.51, 9.742], [-8.832, -5.034, 9.75], [-1.754, -0.006, 9.781], [-4.235, -5.038, 9.777], [-6.448, -0.061, 10.944], [-6.424, -7.539, 10.963], [-1.036, -2.474, 10.938], [-6.349, -5.043, 11.018], [-8.878, -5.013, 11.03], [-6.216, -2.52, 11.043], [-3.778, -2.488, 11.068], [-3.94, -7.51, 11.127], [-3.876, -5.054, 11.166], [-7.413, -3.736, 12.118], [-5.099, -1.154, 12.085], [-5.401, -6.392, 12.239], [-2.461, -6.391, 12.11], [-3.706, -3.629, 12.812], [-1.811, -1.82, 13.367], [-7.83, -6.388, 13.999], [-8.644, -3.977, 14.86], [-3.651, -0.686, 14.886], [-5.762, -2.434, 14.513], [-3.252, -5.706, 14.643], [-0.302, -0.774, 15.138], [-5.739, -4.966, 15.315], [-8.26, -6.59, 16.699], [-3.26, -3.135, 16.676], [-8.281, -3.91, 17.552], [-3.334, -0.195, 17.489], [-6.169, -2.346, 17.339], [-3.714, -6.196, 17.446], [-1.5, -1.621, 18.808], [-6.459, -5.457, 18.889], [-9.428, -7.643, 18.918], [-4.401, -3.851, 18.948], [-1.921, -4.835, 19.707], [-4.427, -1.052, 19.715], [-6.902, -2.871, 20.457], [-4.397, -6.731, 20.896], [-1.829, -1.866, 21.593], [-6.813, -5.835, 21.598], [-9.04, -7.328, 21.66], [-3.964, -3.557, 21.686], [-8.383, -4.082, 22.843], [-3.872, -0.636, 22.996], [-6.101, -2.24, 22.826], [-3.016, -5.667, 23.074], [-0.895, -0.828, 24.12], [-5.498, -5.263, 24.104]]}, "structure_relaxed_in_r2scan": {"lattice_angstrom": [[-7.553, 0.0, 0.0], [-2.518, -7.553, 0.0], [2.682, -0.138, 38.492]], "species": ["Sc", "Sc", "Pt", "Sc", "Pt", "Pt", "Pt", "Sc", "Sc", "Sc", "Sc", "Sc", "O", "O", "O", "O", "O", "O", "O", "O", "O", "C", "C", "C", "C", "C", "C", "C", "C", "C", "C", "C", "C", "C", "C", "C", "C", "C", "C", "C", "C", "C", "C", "C", "C", "C", "C", "C", "C", "C", "C", "C", "C", "C", "C", "C", "C", "C", "C", "C", "C", "C", "C", "C", "C", "C", "C", "C", "C", "C", "C", "C", "C", "C", "C", "C", "C", "C", "C", "C", "C", "C", "C", "C", "C", "C", "C", "C", "C", "C", "C", "C", "C", "C", "C", "C", "C", "C", "C", "C", "C", "C", "C", "C", "C", "C", "C", "C", "C", "C", "C", "C", "C", "C", "C", "C", "C", "C", "C", "C", "C", "C", "C", "C", "C", "C", "C", "C", "C", "C", "C", "C", "C", "C", "C", "C", "C", "C", "C", "C", "C", "C", "C", "C", "C", "C", "C", "C", "C", "C", "C", "C", "C", "C", "C", "C", "C", "C", "C", "C", "C", "C", "C", "C", "C", "C", "C", "C", "C", "C", "C", "C", "C", "C", "C", "C", "C", "C", "C", "C", "C", "C", "C", "C", "C", "C", "C", "C", "C", "C", "C", "C", "C", "C", "C", "C", "C", "C", "C", "C", "C", "C", "C", "C", "C", "C", "C", "C", "C", "C", "O", "O", "O", "O", "O", "O", "O", "O", "O", "Sc", "Sc", "Sc", "Sc", "Sc", "Pt", "Pt", "Sc", "Sc", "Pt", "Pt", "Sc", "Sc", "Sc", "Sc", "Pt", "Pt", "Sc", "Sc", "Sc", "Sc", "Pt", "Pt", "Sc", "Sc", "Sc", "Sc", "Pt", "Pt", "Sc", "Sc", "Sc", "Sc", "Pt", "Pt", "Sc", "Sc"], "cartesian_positions_angstrom": [[-5.498, -3.094, -13.419], [-3.389, -5.986, -13.015], [-2.912, -3.244, -12.962], [-0.763, -1.66, -13.094], [-8.633, -7.598, -12.842], [-5.944, -6.091, -12.547], [-7.594, -3.9, -12.0], [-2.796, -0.587, -10.772], [-5.198, -3.884, -10.384], [-2.311, -3.746, -10.308], [-7.602, -6.219, -10.319], [-7.424, -1.282, -10.244], [-3.699, -2.403, -9.423], [-1.3, -0.011, -9.37], [-3.777, -4.905, -9.3], [-6.23, -2.549, -9.244], [-1.169, -2.523, -9.227], [-6.372, -7.495, -9.26], [-6.323, -5.023, -9.224], [-8.804, -5.044, -9.218], [-8.821, -7.516, -9.223], [-3.8, -7.132, -8.053], [-3.786, -5.402, -8.016], [-3.756, -2.097, -8.04], [-3.796, -0.401, -7.982], [-1.24, -2.929, -7.925], [-6.277, -2.938, -7.93], [-6.298, -4.615, -7.926], [-8.814, -4.624, -7.918], [-8.818, -7.551, -7.939], [-2.531, -7.508, -7.181], [-2.514, -2.511, -7.154], [-5.041, -7.544, -7.171], [-5.015, -2.532, -7.149], [-5.036, -5.034, -7.136], [-2.533, -5.021, -7.133], [-5.044, -0.047, -7.148], [-7.546, -2.597, -7.106], [-7.55, -4.958, -7.101], [-7.571, -1.271, -6.281], [-2.462, -1.253, -6.256], [-7.542, -6.282, -6.272], [-5.09, -6.294, -6.25], [-2.581, -3.766, -6.228], [-4.966, -3.78, -6.226], [-2.491, -6.275, -6.231], [-5.07, -1.281, -6.224], [-7.548, -3.777, -6.143], [-1.25, -1.261, -5.353], [-6.306, -6.293, -5.349], [-6.309, -1.264, -5.355], [-3.77, -1.264, -5.356], [-3.783, -6.294, -5.356], [-8.802, -6.293, -5.354], [-6.274, -3.775, -5.319], [-1.276, -3.771, -5.321], [-3.774, -3.775, -5.319], [-6.294, -0.001, -4.461], [-1.255, 0.002, -4.459], [-3.781, -0.003, -4.461], [-1.263, -2.516, -4.444], [-6.292, -2.516, -4.447], [-6.29, -5.035, -4.446], [-3.775, -2.516, -4.447], [-8.816, -5.035, -4.449], [-3.778, -5.039, -4.448], [-2.518, -5.036, -3.561], [-2.518, -2.518, -3.561], [-7.553, -5.036, -3.561], [-7.553, -2.518, -3.561], [-7.553, 0.0, -3.561], [-5.036, -5.036, -3.561], [-5.036, -2.518, -3.561], [-5.036, 0.0, -3.561], [-2.518, 0.0, -3.561], [-2.518, -3.777, -2.67], [-2.518, -1.259, -2.67], [-7.553, -3.777, -2.67], [-7.553, -1.259, -2.67], [-2.518, -6.294, -2.67], [-5.036, -3.777, -2.67], [-5.036, -1.259, -2.67], [-7.553, -6.294, -2.67], [-5.036, -6.294, -2.67], [-8.812, -6.294, -1.78], [-1.259, -3.777, -1.78], [-6.294, -6.294, -1.78], [-6.294, -3.777, -1.78], [-6.294, -1.259, -1.78], [-3.777, -6.294, -1.78], [-3.777, -3.777, -1.78], [-3.777, -1.259, -1.78], [-1.259, -1.259, -1.78], [-8.812, -5.036, -0.89], [-1.259, -2.518, -0.89], [-6.294, -5.036, -0.89], [-6.294, -2.518, -0.89], [-6.294, 0.0, -0.89], [-3.777, -5.036, -0.89], [-3.777, -2.518, -0.89], [-3.777, 0.0, -0.89], [-1.259, 0.0, -0.89], [-7.553, -7.553, 0.0], [-7.553, -5.036, 0.0], [-5.036, -7.553, 0.0], [-5.036, -5.036, 0.0], [-5.036, -2.518, 0.0], [-2.518, -7.553, 0.0], [-2.518, -5.036, 0.0], [-2.518, -2.518, 0.0], [-7.553, -2.518, 0.0], [-7.553, -6.294, 0.89], [-7.553, -3.777, 0.89], [-5.036, -6.294, 0.89], [-5.036, -3.777, 0.89], [-5.036, -1.259, 0.89], [-2.518, -6.294, 0.89], [-2.518, -3.777, 0.89], [-2.518, -1.259, 0.89], [-7.553, -1.259, 0.89], [-3.777, -1.259, 1.78], [-6.294, -6.294, 1.78], [-1.259, -1.259, 1.78], [-3.777, -6.294, 1.78], [-3.777, -3.777, 1.78], [-6.294, -1.259, 1.78], [-8.812, -6.294, 1.78], [-8.812, -3.777, 1.78], [-6.294, -3.777, 1.78], [-6.294, -7.553, 2.67], [-6.294, -5.036, 2.67], [-3.777, -7.553, 2.67], [-3.777, -5.036, 2.67], [-3.777, -2.518, 2.67], [-8.812, -7.553, 2.67], [-8.812, -5.036, 2.67], [-1.259, -2.518, 2.67], [-6.294, -2.518, 2.67], [-2.518, -2.518, 3.561], [-2.518, 0.0, 3.561], [-7.553, -2.518, 3.561], [-2.518, -7.553, 3.561], [-2.518, -5.036, 3.561], [-5.036, -2.518, 3.561], [-7.553, -7.553, 3.561], [-7.553, -5.036, 3.561], [-5.036, -5.036, 3.561], [-5.04, -3.777, 4.448], [-5.035, -6.294, 4.448], [-2.516, -1.259, 4.45], [-2.514, -3.778, 4.45], [-5.038, -1.258, 4.45], [-7.553, -1.259, 4.453], [-7.557, -3.779, 4.453], [-7.554, -6.294, 4.453], [-2.515, -6.294, 4.452], [-3.773, -3.777, 5.328], [-3.777, -1.257, 5.33], [-6.295, -6.289, 5.332], [-6.302, -3.771, 5.34], [-6.3, -1.249, 5.346], [-3.769, -6.299, 5.339], [-8.816, -6.292, 5.355], [-1.255, -1.267, 5.345], [-8.812, -3.782, 5.354], [-3.777, 0.007, 6.213], [-6.298, -5.032, 6.221], [-3.77, -5.036, 6.22], [-3.776, -2.52, 6.21], [-6.297, -2.506, 6.23], [-1.257, -0.012, 6.234], [-1.259, -2.532, 6.242], [-8.817, -7.54, 6.249], [-8.816, -5.036, 6.263], [-5.03, -5.035, 7.074], [-2.522, -0.016, 7.094], [-5.026, -2.505, 7.087], [-2.528, -2.542, 7.116], [-7.544, -7.529, 7.116], [-7.542, -5.027, 7.153], [-2.535, -5.042, 7.163], [-7.555, -2.518, 7.146], [-0.01, -0.003, 7.16], [-5.034, -6.296, 7.94], [-5.026, -3.776, 7.938], [-2.538, -1.308, 7.978], [-5.017, -1.218, 7.962], [-7.522, -6.279, 8.051], [-7.52, -3.767, 8.055], [-2.551, -3.785, 8.055], [-2.552, -6.301, 8.076], [-7.558, -1.266, 8.049], [-6.216, -6.287, 8.891], [-3.784, -1.258, 8.88], [-6.204, -3.772, 8.903], [-6.237, -1.251, 8.9], [-1.329, -1.261, 8.935], [-3.853, -3.781, 8.927], [-3.868, -6.297, 8.94], [-8.824, -3.792, 8.956], [-8.792, -6.282, 8.971], [-3.402, -0.012, 9.701], [-6.274, -0.008, 9.684], [-5.867, -5.03, 9.735], [-1.268, -2.514, 9.726], [-5.856, -2.512, 9.721], [-4.174, -2.507, 9.74], [-8.815, -5.033, 9.753], [-1.732, -0.005, 9.784], [-4.215, -5.032, 9.779], [-6.446, -0.049, 10.966], [-6.409, -7.544, 10.973], [-1.099, -2.482, 10.945], [-6.303, -5.048, 11.036], [-8.844, -5.01, 11.078], [-6.237, -2.53, 11.031], [-3.792, -2.488, 11.056], [-3.945, -7.505, 11.131], [-3.859, -5.04, 11.15], [-7.454, -3.768, 12.07], [-5.139, -1.152, 12.091], [-5.421, -6.424, 12.296], [-2.449, -6.375, 12.099], [-3.675, -3.625, 12.763], [-1.879, -1.746, 13.383], [-7.817, -6.414, 14.002], [-8.546, -3.876, 14.894], [-3.78, -0.783, 14.938], [-5.897, -2.51, 14.511], [-3.129, -5.594, 14.689], [-0.289, -0.676, 15.07], [-5.667, -5.004, 15.296], [-8.282, -6.486, 16.692], [-3.248, -3.201, 16.806], [-8.236, -3.842, 17.594], [-3.384, -0.225, 17.52], [-6.123, -2.279, 17.335], [-3.731, -6.21, 17.506], [-1.419, -1.535, 18.804], [-6.472, -5.483, 18.898], [-9.341, -7.578, 18.953], [-4.44, -3.885, 19.046], [-1.901, -4.77, 19.751], [-4.351, -1.096, 19.782], [-6.852, -2.861, 20.464], [-4.356, -6.683, 20.95], [-1.813, -1.83, 21.637], [-6.772, -5.786, 21.636], [-8.994, -7.303, 21.692], [-3.939, -3.52, 21.797], [-8.379, -4.052, 22.908], [-3.839, -0.588, 23.067], [-6.119, -2.226, 22.878], [-2.975, -5.627, 23.132], [-0.883, -0.748, 24.188], [-5.471, -5.202, 24.182]]}}], "notes_on_the_results": {"notes": ["the search could add or remove atoms at the chemical potentials given, as if from a reservoir, and the interface energy includes what that gained; had the two crystals been their only source, with pure elements left over, the same cells would give −5.39 J/m², or less if those elements reacted in turn"]}, "run_times": ["structure search with the learned potential PET-MAD (256 atoms): 2,973 s on 16 vCPUs (AMD EPYC).", "r²SCAN relaxation in our DFT code (256 atoms): 702 s on 16 vCPUs (AMD EPYC).", "r²SCAN single point in our DFT code (256 atoms): 901 s on 16 vCPUs (AMD EPYC)."]}